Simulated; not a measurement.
{"title": "AlCH₃(g) + H* → AlH(CH₃)*, at a surface Si atom on H-covered 4H-SiC(0001)", "sort": "insertion in a surface bond", "process": "epitaxy on 4H-SiC from the vapour, or its doping, pretreatment or contamination", "equation": "AlCH₃(g) + H* → AlH(CH₃)*", "surface": "H-covered 4H-SiC(0001): the face that ends in Si. Each dangling bond bears H. The site is a surface Si atom. In the equation, * marks a group on the surface.", "molecules": ["monomethylaluminium"], "series": [{"series": "insertion in a surface bond, as the reaction changes (crystal: 4H-SiC; face: (0001); cover of the other sites: H; at a surface Si atom)", "what_changes": "the reaction", "here": "AlCH₃(g) + H* → AlH(CH₃)*"}, {"series": "insertion in a surface bond, as the crystal changes (reaction: AlCH₃(g) + H* → AlH(CH₃)*; face: (0001); cover of the other sites: H)", "what_changes": "the crystal", "here": "4H-SiC, at a surface Si atom"}, {"series": "insertion in a surface bond, as the face changes (reaction: AlCH₃(g) + H* → AlH(CH₃)*; crystal: 4H-SiC; cover of the other sites: H)", "what_changes": "the face", "here": "(0001), at a surface Si atom"}], "method": {"slab": "The slab has 8 atomic layers, and was built at the bulk's r²SCAN+rVV10 lattice constants. Its lowest two layers are held, as is the underside's ending of H. The top's reconstruction and cover were chosen, and weren't tested against others. For this record DFT relaxed all but the 36 held atoms of the slab's 120 (Si₄₈C₄₈H₂₄), in a periodic cell of 10.65 by 10.65 Å at 120° (0.98 nm²) that is 27.5 Å high.", "dft": "Plane-wave PAW DFT in our DFT code, with a cutoff of 510 eV (around which the plane waves fade out), a 2×2 mesh of k-points shifted from Γ by 0.5 and 0.5 of a step, Gaussian smearing of 0.02 eV and a dipole correction. Each gas is one molecule in a box, at the same cutoff. Structures were converged on r²SCAN+rVV10's own forces, to 0.03 eV/Å unless a doubt says otherwise, by our optimiser, in which a learned potential only chooses the next point. Each energy is then a single point with a search for lower electronic states, magnetic ones included. The values in HSE06-D3(BJ), rev-vdW-DF2, RPBE and ωB97M-V are such single points on r²SCAN+rVV10's structures, and not those methods' own minima or saddles. RPBE has no dispersion term, so can put a state that dispersion binds, as it does a large adsorbed molecule, far too high.", "search": "Paths were searched with the potential PET-MAD (PET-MAD-S 1.6, learned from r²SCAN without spin), with D3(BJ) added. From 1 choice of reacting atoms it relaxed 118 poses with the bonds half made, tried to climb from 12 of them to saddles, and drove the bonds from 10 other starts, and found 11 paths, repeats included. 3 of the lowest paths were then tried in DFT. The record gives one that runs downhill from the gas if there is one, and otherwise the lowest, preferring those without side reactions. Each saddle has a negative curvature in DFT, and was followed down on both sides. A lower path, or another reaction altogether, may exist. Any barrier between the gas and the path's start wasn't searched for in DFT.", "clusters": "A value “on a cluster” is the slab's in ωB97M-V, plus the named method's less ωB97M-V's on C4H13AlSi, which is cut from each structure around the reacting atoms, with H on its 9 cut bonds. A gas is its own cluster. Those runs are our DFT code's, all-electron and scalar-relativistic, with the functionals in x2c-TZVPPall with added diffuse functions, and with no counterpoise correction. CCSD(T) is on restricted Hartree–Fock orbitals, with a frozen core and frozen natural orbitals, in x2c-TZVPPall, and MP2 adds the step to x2c-QZVPPall with diffuse functions, without extrapolating. Whatever the cluster leaves out, such as most of a molecule's binding by dispersion, stays the hybrid's. As a test of the cut, the change from r²SCAN+rVV10 to ωB97M-V in the barrier differs by 0.04 eV between cluster and slab, or 10% of that value.", "zero_point_terms": "They are harmonic, from the vibrations of 10 atoms at and around the reacting bonds, with all the others held. Each is for r²SCAN+rVV10's own states, and needn't suit a method whose value is between others.", "warnings": "The optimiser's points go through the program's interface for dynamics, which can warn of a trajectory's energy whenever the search jumps to an unrelated structure. A real change of electronic state at a given structure shows against its single point, and is then listed as a doubt."}, "known_errors": ["This sort of step hasn't been checked against measurements. Where 17 of our saddles' energies from the gas were set against experiments, mostly for small molecules on silicon and metals, r²SCAN+rVV10 was off by 0.38 eV on average (70% of their mean size), and too low in 16. On the same structures the error was 0.30 eV (55%) in rev-vdW-DF2, 0.28 eV (51%) in RPBE.", "In 94 random steps of this kind, a second search with two to four times the tries found a path more than 0.1 eV lower, or one with no barrier, in 6, where barriers averaged 1.0 eV. Six slower ones hadn't ended, and neither search can find a mechanism that wasn't among its routes.", "On our structures, mostly of non-metals, VASP's single points repeated 133 of r²SCAN+rVV10's barriers to 0.008 eV on average (1% of their mean size), and 159 reaction energies to 0.012 eV (1%). A finer k-mesh moved such values by under 0.01 eV on average (under 1%), and by 0.17 eV at most.", "Energies are electronic ones, extrapolated to no smearing, with no zero-point, thermal or entropy terms and no spin–orbit coupling. They hold for this slab and coverage, and the slab's size wasn't varied for this case."], "reacting_bonds": {"site_and_mechanism": "the Al atom enters the Si–H bond", "bonds_to_form": ["Al121–Si5", "Al121–H119"], "bonds_to_break": ["Si5–H119"]}, "outcome": "One saddle was found on the path.", "values": [{"quantity": "barrier", "definition": "The energy of the saddle less that of intermediate 1.", "eV": {"r²SCAN+rVV10": 0.42, "CCSD(T) on a cluster": 0.7, "HSE06-D3(BJ)": 0.52, "rev-vdW-DF2": 0.49, "RPBE": 0.63, "ωB97M-V": 0.72}, "agreement": "The slab's 4 methods with dispersion span 0.30 eV, or 71% of r²SCAN+rVV10's value.", "zero_point_term_to_add_eV": {"r²SCAN+rVV10": 0.02}}, {"quantity": "saddle's energy from the gas", "definition": "The energy of the saddle less that of the reactants apart. It's negative where the saddle lies below the gas's level.", "eV": {"r²SCAN+rVV10": 0.19, "CCSD(T) on a cluster": 0.46, "HSE06-D3(BJ)": 0.1, "rev-vdW-DF2": 0.25, "RPBE": 0.73, "ωB97M-V": 0.47}, "agreement": "The slab's 4 methods with dispersion agree on the sign, and span 0.37 eV, or 195% of r²SCAN+rVV10's value. RPBE, without dispersion, has the same sign as r²SCAN+rVV10.", "zero_point_term_to_add_eV": {"r²SCAN+rVV10": 0.04}}, {"quantity": "reverse barrier", "definition": "The energy of the saddle less that of intermediate 2.", "eV": {"r²SCAN+rVV10": 1.63, "CCSD(T) on a cluster": 1.74, "HSE06-D3(BJ)": 1.59, "rev-vdW-DF2": 1.46, "RPBE": 1.54, "ωB97M-V": 1.67}, "agreement": "The slab's 4 methods with dispersion span 0.21 eV, or 13% of r²SCAN+rVV10's value.", "zero_point_term_to_add_eV": {"r²SCAN+rVV10": 0.0}}, {"quantity": "largest rise", "definition": "Each method's own largest rise from one state to a later one, between the reactants and the products, among the states that it calculated. In r²SCAN+rVV10 it's from intermediate 1 to the saddle.", "eV": {"r²SCAN+rVV10": 0.42, "CCSD(T) on a cluster": 0.7, "HSE06-D3(BJ)": 0.52, "rev-vdW-DF2": 0.49, "RPBE": 0.73, "ωB97M-V": 0.72}, "agreement": "The slab's 4 methods with dispersion span 0.30 eV, or 71% of r²SCAN+rVV10's value.", "zero_point_term_to_add_eV": {"r²SCAN+rVV10": 0.02}}, {"quantity": "adsorption energy", "definition": "The energy of intermediate 1 less that of the reactants apart. It's negative where the gas binds, before it reacts. Only places near the reacting sites were searched.", "eV": {"r²SCAN+rVV10": -0.23, "CCSD(T) on a cluster": -0.24, "HSE06-D3(BJ)": -0.42, "rev-vdW-DF2": -0.23, "RPBE": 0.1, "ωB97M-V": -0.25}, "agreement": "The slab's 4 methods with dispersion agree on the sign, and span 0.19 eV, or 83% of r²SCAN+rVV10's value. RPBE, without dispersion, has the opposite sign to r²SCAN+rVV10.", "zero_point_term_to_add_eV": {"r²SCAN+rVV10": 0.02}}, {"quantity": "reaction energy", "definition": "The energy of the path's end less that of the reactants apart. It's negative where the step releases energy. The product is the minimum in which this path ends, and may not be the lowest.", "eV": {"r²SCAN+rVV10": -1.43, "CCSD(T) on a cluster": -1.28, "HSE06-D3(BJ)": -1.49, "rev-vdW-DF2": -1.21, "RPBE": -0.8, "ωB97M-V": -1.21}, "agreement": "The slab's 4 methods with dispersion agree on the sign, and span 0.28 eV, or 20% of r²SCAN+rVV10's value. RPBE, without dispersion, has the same sign as r²SCAN+rVV10.", "zero_point_term_to_add_eV": {"r²SCAN+rVV10": 0.04}}], "rate_constants": {"about": "log₁₀ of rates in s⁻¹ over one saddle at one site, by harmonic transition-state theory. Each takes its method's energies, and r²SCAN+rVV10's quantum vibrations of the atoms that the zero-point terms cover, with those under 50 cm⁻¹ raised to that. The spread is that of the methods with dispersion. It isn't the whole error, since tunnelling, other paths, anharmonic motion and the other atoms' entropy are left out. None is given where a barrier is too low for the theory, or from a molecule that the method binds by under 3kT. They haven't been checked against measurements, and aren't rates of growth or etching.", "tables": [{"of": "From the gas over the saddle. It's for a free site and an ideal gas at 1 Torr, and holds while adsorbed molecules mostly desorb again. None is given where they would mostly fill the site.", "rates": [{"celsius": 1100, "log10_per_second": {"r²SCAN+rVV10": 1.6, "CCSD(T) on a cluster": 0.6, "HSE06-D3(BJ)": 1.9, "rev-vdW-DF2": 1.4, "RPBE": -0.4, "ωB97M-V": 0.6}, "spread_in_decades": 1.3}, {"celsius": 1350, "log10_per_second": {"r²SCAN+rVV10": 1.8, "CCSD(T) on a cluster": 1.0, "HSE06-D3(BJ)": 2.1, "rev-vdW-DF2": 1.6, "RPBE": 0.2, "ωB97M-V": 1.0}, "spread_in_decades": 1.1}, {"celsius": 1600, "log10_per_second": {"r²SCAN+rVV10": 2.0, "CCSD(T) on a cluster": 1.3, "HSE06-D3(BJ)": 2.3, "rev-vdW-DF2": 1.9, "RPBE": 0.6, "ωB97M-V": 1.3}, "spread_in_decades": 1.0}]}, {"of": "From intermediate 1 over the saddle. The molecule can desorb instead, so this doesn't rank gases by how readily they react.", "rates": [{"celsius": 1100, "log10_per_second": {"r²SCAN+rVV10": null, "CCSD(T) on a cluster": null, "HSE06-D3(BJ)": 9.5, "rev-vdW-DF2": null, "RPBE": null, "ωB97M-V": null}}]}, {"of": "Backwards from intermediate 2 over the saddle.", "rates": [{"celsius": 1100, "log10_per_second": {"r²SCAN+rVV10": 6.5, "CCSD(T) on a cluster": 6.1, "HSE06-D3(BJ)": 6.7, "rev-vdW-DF2": 7.1, "RPBE": 6.8, "ωB97M-V": 6.4}, "spread_in_decades": 1.0}, {"celsius": 1350, "log10_per_second": {"r²SCAN+rVV10": 7.4, "CCSD(T) on a cluster": 7.1, "HSE06-D3(BJ)": 7.6, "rev-vdW-DF2": 7.9, "RPBE": 7.7, "ωB97M-V": 7.3}, "spread_in_decades": 0.8}, {"celsius": 1600, "log10_per_second": {"r²SCAN+rVV10": 8.1, "CCSD(T) on a cluster": 7.8, "HSE06-D3(BJ)": 8.2, "rev-vdW-DF2": 8.6, "RPBE": 8.4, "ωB97M-V": 8.0}, "spread_in_decades": 0.8}]}]}, "notes": ["Where two minima follow each other on the path, the saddle between them wasn't located. They can differ in conformation or in bonding.", "HSE06-D3(BJ)'s values are less sure, since the program warned of the saddle (dispersion reference change)."], "states": {"about": "All of these are r²SCAN+rVV10's, unless a key names another method. An atom's number is its place in the cell, and a bonded neighbour is any atom within about 1.3 times the sum of the covalent radii, which at a saddle can be a mere contact. Energies count from the surface before the step, with any arriving gas far away. An imaginary wavenumber is from DFT's curvature along a direction that the optimiser's model gave, so its size is a lower limit. Stiff vibrations are the harmonic ones above 1300 cm⁻¹, of the atoms around the reacting bonds alone. A slab's gap and edges are those of the whole thin slab at its k-points, surface states and underside included, so they aren't the material's own. Those points omit Γ, so they can overstate even the slab's gap, and serve only to compare states. Where a molecule has no bound empty level, its LUMO is a state of its box. The dipole is the whole cell's, and is positive where its positive end is on top.", "in_order": [{"state": "the surface before the step", "is": "a minimum", "lengths_Å": {"Si5–H119": 1.49}, "stiff_vibrations_per_cm": [2172], "bonded_neighbours_Å": {"Si5": "H119 1.49, C18 1.88, C19 1.88, C15 1.88", "H119": "Si5 1.49"}, "bader_charges_e": {"Si5": 2.86, "H119": -0.69}, "gap_eV": {"r²SCAN+rVV10": 3.15, "HSE06-D3(BJ)": 3.76}, "band_edges_from_the_vacuum_eV": {"r²SCAN+rVV10": {"highest_filled": -6.18, "lowest_empty": -3.02}, "HSE06-D3(BJ)": {"highest_filled": -6.55, "lowest_empty": -2.79}}, "dipole_e_Å": -0.99}, {"state": "the arriving gas", "is": "a molecule of AlCH₃", "stiff_vibrations_per_cm": [1417, 1418, 2980, 3055, 3055], "bonded_neighbours_Å": {"Al121": "C122 1.98"}, "bader_charges_e": {"Al121": 0.81}, "homo_lumo_gap_eV": {"r²SCAN+rVV10": 2.89, "HSE06-D3(BJ)": 3.46}}, {"state": "the path's start", "is": "a minimum", "energy_eV": -0.2, "lengths_Å": {"Al121–Si5": 5.1, "Al121–H119": 4.03, "Si5–H119": 1.49}}, {"state": "intermediate 1", "is": "a minimum", "energy_eV": -0.23, "lengths_Å": {"Al121–Si5": 4.0, "Al121–H119": 2.52, "Si5–H119": 1.5}, "stiff_vibrations_per_cm": [1418, 1420, 2072, 2977, 3055, 3057], "bonded_neighbours_Å": {"Si5": "H119 1.50, C19 1.88, C15 1.88, C18 1.88", "H119": "Si5 1.50", "Al121": "C122 1.99"}, "bader_charges_e": {"Si5": 2.86, "H119": -0.71, "Al121": 0.83, "sum over the atoms from the gas": 0.03}, "gap_eV": {"r²SCAN+rVV10": 1.56, "HSE06-D3(BJ)": 2.15}, "dipole_e_Å": -1.07}, {"state": "the saddle", "is": "a saddle", "energy_eV": 0.19, "lengths_Å": {"Al121–Si5": 2.68, "Al121–H119": 1.89, "Si5–H119": 1.6}, "angles_deg": {"H119–Si5–Al121": 44, "Si5–H119–Al121": 100}, "imaginary_wavenumber_per_cm": 94, "stiff_vibrations_per_cm": [1428, 1440, 1576, 3010, 3081, 3102], "bonded_neighbours_Å": {"Si5": "H119 1.60, C15 1.88, C19 1.88, C18 1.92, Al121 2.68", "H119": "Si5 1.60, Al121 1.89", "Al121": "H119 1.89, C122 1.98, Si5 2.68"}, "bader_charges_e": {"Si5": 2.67, "H119": -0.88, "Al121": 1.15, "sum over the atoms from the gas": 0.42}, "gap_eV": {"r²SCAN+rVV10": 1.92, "HSE06-D3(BJ)": 2.41}, "dipole_e_Å": -0.85}, {"state": "intermediate 2", "is": "a minimum", "energy_eV": -1.43, "lengths_Å": {"Al121–Si5": 2.52, "Al121–H119": 1.59, "Si5–H119": 3.54}, "stiff_vibrations_per_cm": [1434, 1441, 1903, 3009, 3067, 3129], "bonded_neighbours_Å": {"Si5": "C18 1.90, C15 1.91, C19 1.91, Al121 2.52", "H119": "Al121 1.59", "Al121": "H119 1.59, C122 1.95, Si5 2.52"}, "bader_charges_e": {"Si5": 1.51, "H119": -0.75, "Al121": 2.18, "sum over the atoms from the gas": 1.42}, "gap_eV": {"r²SCAN+rVV10": 3.02, "HSE06-D3(BJ)": 3.63}, "dipole_e_Å": -0.94}, {"state": "the path's end", "is": "a minimum", "energy_eV": -1.43, "lengths_Å": {"Al121–Si5": 2.52, "Al121–H119": 1.59, "Si5–H119": 3.54}, "stiff_vibrations_per_cm": [1435, 1444, 1905, 3008, 3075, 3122], "bonded_neighbours_Å": {"Si5": "C18 1.90, C19 1.91, C15 1.91, Al121 2.52", "H119": "Al121 1.59", "Al121": "H119 1.59, C122 1.95, Si5 2.52"}, "bader_charges_e": {"Si5": 1.51, "H119": -0.75, "Al121": 2.18, "sum over the atoms from the gas": 1.42}, "gap_eV": {"r²SCAN+rVV10": 3.02, "HSE06-D3(BJ)": 3.63}, "dipole_e_Å": -0.94}]}, "structures": {"about": "Positions in Å of the reacting groups and the atoms that hold them, with the vacuum along +z. The slab is periodic in its plane, so two bonded atoms may be printed a cell apart. The minima and saddles are r²SCAN+rVV10's.", "the path's start": "Si5 1.78 3.07 15.24; C15 0.89 1.54 14.62; C18 3.55 3.07 14.63; C19 0.89 4.61 14.63; H119 1.77 3.07 16.74; Al121 2.32 -0.06 19.23; C122 0.36 0.02 19.54; H123 0.09 0.93 20.09; H124 -0.26 0.00 18.64; H125 0.04 -0.83 20.16", "the saddle": "Si5 1.72 3.07 15.29; C15 0.89 1.52 14.62; C18 3.53 3.07 14.66; C19 0.89 4.63 14.62; H119 0.82 3.09 16.61; Al121 2.18 3.05 17.93; C122 0.63 3.13 19.15; H123 0.07 4.06 19.00; H124 -0.07 2.31 18.98; H125 0.95 3.10 20.19", "the path's end": "Si5 1.78 3.07 15.32; C15 0.89 1.54 14.62; C18 3.55 3.08 14.63; C19 0.89 4.61 14.63; H119 0.35 3.15 18.55; Al121 1.76 3.04 17.83; C122 3.32 2.84 18.99; H123 4.27 3.12 18.55; H124 3.18 3.41 19.91; H125 3.40 1.79 19.28"}, "run_times": ["relaxations with the learned potential PET-MAD and D3(BJ) (120 atoms): 16 s on 8 vCPUs (Intel Xeon).", "search for the step's paths with the learned potential PET-MAD and D3(BJ) (125 atoms): 1,710 s on 16 vCPUs (AMD EPYC).", "r²SCAN+rVV10 relaxation in our DFT code, with the learned potential PET-MAD choosing the steps, 3 runs (120 to 125 atoms): 47 to 465 s each on 16 vCPUs (AMD EPYC).", "r²SCAN+rVV10 single point in our DFT code, with a search for lower electronic states, 8 runs (120 to 125 atoms): 75 to 406 s each on 16 vCPUs (AMD EPYC, Intel Xeon).", "r²SCAN+rVV10 relaxation of a molecule in our DFT code, with the learned potential PET-MAD choosing the steps (5 atoms): 15 s on 8 vCPUs (AMD EPYC).", "r²SCAN+rVV10 single point of a molecule in our DFT code, with a search for lower electronic states (5 atoms): 24 s on 8 vCPUs (AMD EPYC).", "r²SCAN+rVV10 search for saddles and their ends in our DFT code, with the learned potential PET-MAD choosing the steps (125 atoms): 1,664 s on 16 vCPUs (AMD EPYC).", "rev-vdW-DF2 single point of a molecule in our DFT code, with a search for lower electronic states (5 atoms): 20 s on 8 vCPUs (Intel Xeon).", "RPBE single point of a molecule in our DFT code, with a search for lower electronic states (5 atoms): 14 s on 8 vCPUs (Intel Xeon).", "HSE06-D3(BJ) single point of a molecule in our DFT code, with a search for lower electronic states (5 atoms): 15 s on 8 vCPUs (Intel Xeon).", "ωB97M-V single point of a molecule in our DFT code, with a search for lower electronic states (5 atoms): 54 s on 8 vCPUs (Intel Xeon).", "rev-vdW-DF2 single point in our DFT code, with a search for lower electronic states (120 atoms): 43 s on 16 vCPUs (AMD EPYC).", "RPBE single point in our DFT code, with a search for lower electronic states (120 atoms): 46 s on 16 vCPUs (AMD EPYC).", "HSE06-D3(BJ) single point in our DFT code, with a search for lower electronic states (120 atoms): 17 s on one H200.", "ωB97M-V single point in our DFT code, with a search for lower electronic states (120 atoms): 32 s on one H200.", "rev-vdW-DF2 single points on 4 structures in our DFT code, with a search for lower electronic states (125 atoms): 288 s on 16 vCPUs (Intel Xeon).", "RPBE single points on 4 structures in our DFT code, with a search for lower electronic states (125 atoms): 417 s on 16 vCPUs (AMD EPYC 9755).", "HSE06-D3(BJ) single points on 4 structures in our DFT code, with a search for lower electronic states (125 atoms): 1,863 s on 16 vCPUs (Intel Xeon).", "ωB97M-V single points on 4 structures in our DFT code, with a search for lower electronic states (125 atoms): 5,669 s on 16 vCPUs (AMD EPYC).", "r²SCAN+rVV10 force constants by finite differences in our DFT code, 5 runs (120 to 125 atoms): 217 to 1,666 s each on 16 vCPUs (AMD EPYC, AMD EPYC 9755, Intel Xeon).", "r²SCAN+rVV10 force constants by finite differences in our DFT code (5 atoms): 87 s on 8 vCPUs (Intel Xeon).", "single points of a molecule or a capped cluster in HSE06-D3(BJ), ωB97M-V, r²SCAN+rVV10, in a triple-zeta basis, in our DFT code, 6 runs (5 to 19 atoms): 5 to 21 s each on 8 vCPUs (AMD EPYC).", "CCSD(T) of a molecule or a capped cluster in a triple-zeta basis, with MP2 in a quadruple-zeta one, in our DFT code, 2 runs (5 to 14 atoms): 6 to 40 s each on 8 vCPUs (AMD EPYC).", "CCSD(T) of a molecule or a capped cluster in a triple-zeta basis, with MP2 in a quadruple-zeta one, in our DFT code, 4 runs (19 atoms): 25 to 192 s each on 16 vCPUs (AMD EPYC, Intel Xeon)."]}